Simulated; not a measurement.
{"formula": "GeO2", "space_group": "C2/m", "property": "spin–orbit splittings at the band edges", "method": {"name": "r²SCAN with spin–orbit coupling", "program": "dft", "known_error": "In our tests on 11 semiconductors with no atom heavier than tellurium, r²SCAN's split-off energies were typically 5% under the measured ones (in Carrier and Wei, arXiv:cond-mat/0403409), while its gaps are usually too narrow, and its spin splittings have had only one test against measurement (Sakano et al., arXiv:1205.3005)."}, "notes": ["The bands, and so the gap, were made self-consistent with spin–orbit coupling, with no atom moved.", "The crystal has an inversion, which with time reversal keeps every level twofold, so no band's spins are split.", "Coordinates of k are in the reciprocal axes of the conventional cell.", "The remaining notes are on the crystal's structure and ground state.", "The gap in r²SCAN is typically 20 to 30% too narrow, by our tests."], "values": {"r²SCAN_gap_without_the_coupling_eV": 3.09, "r²SCAN_gap_with_the_coupling_eV": 3.09, "valence_top_at": "zone-boundary point k = (1, 0, 0)", "conduction_bottom_at": "Γ", "valence_spin_splitting_meV": 0, "valence_spin_splitting_coefficient_α_eV_Å": 0, "conduction_spin_splitting_meV": 0, "conduction_spin_splitting_coefficient_α_eV_Å": 0}, "measured": ["Measured on GeO2 (rutile, P42/mnm): band gap 4.68 eV (10 K, optical absorption).", "Measured on GeO2 (rutile, P42/mnm): optical gap 5.35 eV (direct-allowed transition)."], "structure": {"cell": {"a": 13.656, "b": 2.869, "c": 4.493, "beta": 92.53}, "sites": [["Ge", "2a", 0, 0, 0], ["Ge", "4i", 0.3416, 0, 0.4743], ["O", "4i", 0.0974, 0, 0.3151], ["O", "4i", 0.2265, 0, 0.7136], ["O", "4i", 0.4368, 0, 0.1829]], "relaxed_in": "r²SCAN", "starting_structure": "a calculated one from the Open Quantum Materials Database"}, "ground_state": {"method": "r²SCAN", "program": "dft", "energy_above_hull_meV_per_atom": 46, "magnetic_order": "none"}, "notes_on_the_results": {"notes": ["Without the coupling, neither edge is a threefold level that lies clear of the other bands, so no split-off energy is given.", "The remaining notes are on the crystal's structure and ground state.", "The crystal lies 46 meV per atom above another structure of this formula, one from the Materials Project in space group P4_2/mnm."]}, "run_times": {"this_property": ["r²SCAN+SOC single point with band energies (9 atoms, 135 k-points, with a search for the band edges over many further k-points): 8 s on 16 vCPUs (AMD EPYC)."]}}